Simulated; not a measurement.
{"material": "amorphous Nb₂O₅ on monolayer MoS₂", "family": "amorphous insulators on monolayer channels", "design": {"channel": "MoS2", "host": "Nb", "guest": null, "share": 0.3, "nitrogen": 0}, "what": "one periodic stack of amorphous Nb₂O₅ and monolayer MoS₂, with two interfaces", "formula": "Mo12Nb32H8O84S24", "method": "A stack is periodic, with one perfect trigonal prismatic sheet of 12 formula units between the two faces of a film of the insulator. The film was melted and quenched alone by the learned potential PET-MAD, with every mass set to 25 u, and four hydrogens on each face, which extra anions balance (two H₂O in an oxide). Restraints kept it within 21 Å, the anions apart, and each hydrogen on an anion near its face. That potential, with D3's dispersion, laid the sheet on the film and set the stack's height. Then r²SCAN+rVV10 relaxed its atoms for up to about eight steps at Γ, and r²SCAN at one other k-point lined up the sheet and the film's middle by the potentials at their atoms. The insulator's edges are medians over 6 cells of the glass alone, which PET-MAD quenched and r²SCAN relaxed. They are from PBE0 with 1/ε∞ of exact exchange, in one snapshot of PET-MAD's zero-point and 300 K vibrations. The sheet is cut from the 2H crystal, as r²SCAN+rVV10 relaxes that. Its edges are the free sheet's in HSE06, each moved as spin–orbit coupling moves r²SCAN's. The code is our DFT code, but for the crystal, the spin–orbit shifts and the glass's ε∞, which are VASP's.", "check_against_measurements": {"summary": "This method failed its check, against 20 barriers for holes by photoemission on MoS₂ and WS₂ of one or more layers. A change of insulator was 1.31 eV off (root mean square), where 0.5 was allowed and predicting no change gives 1.28. The values were 1.0 eV off, and the worst, one each of TiO₂ and ZnO, 2.5 eV. Three changes of channel on silica were 0.95 eV off, against 0.57. Six conduction edges by internal photoemission were from 0.4 eV too low to 1.4 eV too high. These figures are from before hydrogen was tethered to the anions in the melt. The channel's gap, which the barrier for electrons subtracts, is unchecked, as are the density, the permittivity and the bonds.", "properties": {}}, "caveats": ["The barriers rest on the dipoles of the film's faces, which the potential and the assumed amount of hydrogen set, and the standard errors leave that out. The potential feels no long-range field, and nothing keeps a film unpolarised. So a stack's barriers are for the film's middle, between faces whose own can differ by 2 eV. An insulator that is grown on a sheet may meet it quite differently, and its screening of the sheet's gap isn't included.", "A stack has a gap if r²SCAN gives it over 0.3 eV at its one k-point. The others are averaged in, and the mean is unsound if they are the majority.", "By our own rule, a cell is partly crystallised if its cations' strongest Bragg peak is over half a perfect crystal's. Glassy ones have 0.15 to 0.4 of it, and some lie between.", "The hybrid's gaps of these glasses can miss those of real films by about 2 eV either way. Silica's is 9.9 eV against a measured 8.9 (Afanas'ev and Stesmans, 2000).", "The quick quench leaves defects in some films, such as molecules of water, or silicon with under four anions."], "this_stack": {"electron_barrier_ev": 0.548, "hole_barrier_ev": 2.631, "r2scan_gap_at_one_k_point_ev": 1.698}, "mean_of_all_stacks": {"electron_barrier_ev": 0.379, "hole_barrier_ev": 2.801, "percent_with_a_gap": 100.0}, "partly_crystallised": false, "strongest_bragg_peak_of_the_cations": 0.206, "closest_pair_across_without_hydrogen": {"atoms": "S–O", "angstrom": 2.75}, "hydrogens_on_no_anion": 0, "oxygens_with_two_or_more_hydrogens": 2, "quench_ps": 14.1, "structure_from_learned_potential": {"lattice_angstrom": [[11.0, 0.0, 0.0], [-5.5, 9.526, 0.0], [0.0, 0.0, 24.685]], "sites_fractional": [["Mo", 0.1687, 0.6665, 0.0664], ["S", 0.8344, 0.3311, 0.0052], ["S", 0.8382, 0.3334, 0.1313], ["Mo", 0.3359, 0.9993, 0.0683], ["S", 0.0005, 0.665, 0.0038], ["S", 0.003, 0.667, 0.1298], ["Mo", 0.1684, 0.1646, 0.0686], ["S", 0.8354, 0.8325, 0.0048], ["S", 0.8375, 0.8334, 0.1309], ["Mo", 0.3362, 0.4993, 0.068], ["S", 0.0029, 0.1641, 0.005], ["S", 0.0016, 0.1653, 0.1309], ["Mo", 0.503, 0.8332, 0.0682], ["S", 0.1698, 0.4981, 0.0039], ["S", 0.1692, 0.5013, 0.1288], ["Mo", 0.5032, 0.3318, 0.0696], ["S", 0.1703, 0.9999, 0.0051], ["S", 0.1679, 0.9977, 0.1311], ["Mo", 0.6704, 0.6663, 0.0684], ["S", 0.3378, 0.3321, 0.0068], ["S", 0.3345, 0.3329, 0.1319], ["Mo", 0.8359, 0.9987, 0.0679], ["S", 0.5035, 0.6659, 0.0053], ["S", 0.5025, 0.6663, 0.1312], ["Mo", 0.6696, 0.1657, 0.0688], ["S", 0.3378, 0.8349, 0.0046], ["S", 0.3338, 0.8313, 0.1306], ["Mo", 0.8365, 0.4987, 0.0681], ["S", 0.5033, 0.1663, 0.0062], ["S", 0.5024, 0.1646, 0.1321], ["Mo", 0.0023, 0.8324, 0.0672], ["S", 0.6687, 0.4977, 0.0064], ["S", 0.6713, 0.5004, 0.1318], ["Mo", 0.0021, 0.3312, 0.0674], ["S", 0.6694, 0.9999, 0.0054], ["S", 0.6699, 0.9991, 0.1314], ["O", 0.9687, 0.6005, 0.7685], ["O", 0.7176, 0.336, 0.277], ["O", 0.6045, 0.7821, 0.7753], ["O", 0.7876, 0.4605, 0.3813], ["O", 0.0433, 0.8906, 0.4262], ["Nb", 0.3478, 0.8477, 0.5417], ["Nb", 0.3362, 0.299, 0.4982], ["O", 0.6018, 0.5429, 0.8105], ["O", 0.8538, 0.4575, 0.8766], ["O", 0.6761, 0.6033, 0.5813], ["O", 0.4511, 0.2131, 0.4521], ["O", 0.8715, 0.9379, 0.8475], ["O", 0.8623, 0.9932, 0.7389], ["Nb", 0.4338, 0.7317, 0.8158], ["O", 0.6025, 0.2474, 0.6921], ["O", 0.4778, 0.3999, 0.6594], ["O", 0.4655, 0.9151, 0.8156], ["Nb", 0.7947, 0.2898, 0.3584], ["Nb", 0.123, 0.5725, 0.3875], ["Nb", 0.941, 0.4221, 0.6218], ["O", 0.8552, 0.7644, 0.784], ["O", 0.2598, 0.5362, 0.424], ["O", 0.9983, 0.1483, 0.3933], ["O", 0.9315, 0.8862, 0.3298], ["O", 0.2551, 0.2723, 0.8906], ["O", 0.7523, 0.97, 0.6315], ["O", 0.7265, 0.1384, 0.8777], ["O", 0.5957, 0.9921, 0.7116], ["O", 0.5349, 0.444, 0.3572], ["O", 0.2609, 0.8449, 0.6098], ["O", 0.0885, 0.4069, 0.5859], ["Nb", 0.1651, 0.2288, 0.3491], ["O", 0.1149, 0.6119, 0.2338], ["Nb", 0.8939, 0.6807, 0.7201], ["O", 0.3066, 0.094, 0.6544], ["O", 0.1416, 0.9392, 0.8195], ["Nb", 0.1521, 0.321, 0.8459], ["O", 0.417, 0.8376, 0.2594], ["Nb", 0.8693, 0.0975, 0.4598], ["O", 0.7864, 0.7694, 0.6811], ["O", 0.9178, 0.7314, 0.5195], ["Nb", 0.1226, 0.465, 0.5126], ["O", 0.7839, 0.2122, 0.423], ["O", 0.0215, 0.1446, 0.2939], ["O", 0.0122, 0.2916, 0.4807], ["O", 0.2748, 0.6673, 0.523], ["O", 0.2819, 0.9336, 0.3928], ["O", 0.0652, 0.9369, 0.5901], ["O", 0.0528, 0.4905, 0.6875], ["Nb", 0.5082, 0.8242, 0.3237], ["O", 0.5819, 0.2181, 0.372], ["O", 0.1102, 0.1832, 0.7929], ["Nb", 0.6576, 0.4489, 0.8566], ["O", 0.2904, 0.4145, 0.3276], ["O", 0.0574, 0.4203, 0.8021], ["O", 0.2201, 0.9035, 0.5092], ["O", 0.169, 0.8915, 0.2761], ["O", 0.2297, 0.7155, 0.8244], ["Nb", 0.8043, 0.5483, 0.5444], ["O", 0.9704, 0.5187, 0.5496], ["O", 0.3206, 0.6106, 0.7552], ["O", 0.5566, 0.7424, 0.8752], ["Nb", 0.9947, 0.9789, 0.7836], ["Nb", 0.7179, 0.7471, 0.8421], ["Nb", 0.4725, 0.2356, 0.6288], ["O", 0.791, 0.1504, 0.3135], ["O", 0.0541, 0.5613, 0.4548], ["O", 0.721, 0.5306, 0.706], ["Nb", 0.2743, 0.8978, 0.7918], ["Nb", 0.2177, 0.7509, 0.2767], ["Nb", 0.8489, 0.2933, 0.8344], ["O", 0.2207, 0.7971, 0.7275], ["O", 0.4725, 0.9643, 0.4803], ["O", 0.537, 0.6984, 0.6678], ["Nb", 0.1403, 0.8963, 0.6452], ["O", 0.7602, 0.6427, 0.8908], ["Nb", 0.8494, 0.0115, 0.3322], ["Nb", 0.0582, 0.9189, 0.501], ["O", 0.5125, 0.3483, 0.8984], ["O", 0.5171, 0.8836, 0.577], ["Nb", 0.4515, 0.0494, 0.4194], ["O", 0.2757, 0.4194, 0.5207], ["O", 0.0773, 0.702, 0.3471], ["O", 0.5548, 0.1369, 0.5936], ["O", 0.7705, 0.4365, 0.6102], ["O", 0.1005, 0.3553, 0.2223], ["O", 0.2216, 0.0982, 0.3414], ["O", 0.2659, 0.2969, 0.4194], ["O", 0.502, 0.4766, 0.4547], ["Nb", 0.4061, 0.5027, 0.3928], ["O", 0.828, 0.2337, 0.6278], ["O", 0.5289, 0.9644, 0.367], ["Nb", 0.6927, 0.8804, 0.6982], ["O", 0.2935, 0.688, 0.3384], ["Nb", 0.609, 0.3887, 0.4129], ["O", 0.8031, 0.2057, 0.7685], ["O", 0.7099, 0.4449, 0.4863], ["Nb", 0.6784, 0.0626, 0.5879], ["O", 0.9904, 0.2679, 0.8831], ["O", 0.1831, 0.1267, 0.5071], ["Nb", 0.6197, 0.5904, 0.6528], ["Nb", 0.6012, 0.145, 0.7482], ["Nb", 0.0975, 0.8944, 0.3502], ["O", 0.6862, 0.8785, 0.2923], ["O", 0.5187, 0.6884, 0.3695], ["O", 0.3124, 0.5258, 0.8565], ["O", 0.439, 0.2915, 0.5602], ["O", 0.6717, 0.3028, 0.8126], ["O", 0.7626, 0.962, 0.4025], ["O", 0.7533, 0.0991, 0.5202], ["Nb", 0.1353, 0.5826, 0.753], ["O", 0.9153, 0.985, 0.4979], ["O", 0.9931, 0.6955, 0.6542], ["O", 0.0034, 0.4073, 0.3522], ["O", 0.4121, 0.084, 0.7693], ["O", 0.0524, 0.9114, 0.717], ["H", 0.0941, 0.4359, 0.2343], ["H", 0.6815, 0.2557, 0.2532], ["H", 0.643, 0.3572, 0.2825], ["H", 0.0514, 0.2801, 0.2482], ["H", 0.3553, 0.2929, 0.896], ["H", 0.3707, 0.5318, 0.8869], ["H", 0.9325, 0.5384, 0.8928], ["H", 0.7576, 0.0869, 0.8999]]}, "structure_after_r2scan": {"lattice_angstrom": [[11.0, 0.0, 0.0], [-5.5, 9.526, 0.0], [0.0, 0.0, 24.685]], "sites_fractional": [["Mo", 0.1838, 0.6709, 0.0649], ["S", 0.8507, 0.3365, 0.0041], ["S", 0.8518, 0.3373, 0.1306], ["Mo", 0.3507, 0.0038, 0.0666], ["S", 0.0152, 0.6694, 0.0023], ["S", 0.0186, 0.6722, 0.1288], ["Mo", 0.1839, 0.1703, 0.0675], ["S", 0.8493, 0.8368, 0.0032], ["S", 0.852, 0.8375, 0.1301], ["Mo", 0.351, 0.5041, 0.0671], ["S", 0.0182, 0.17, 0.0038], ["S", 0.0164, 0.1696, 0.1302], ["Mo", 0.5168, 0.8365, 0.0666], ["S", 0.1843, 0.5022, 0.0026], ["S", 0.1846, 0.5071, 0.1284], ["Mo", 0.5176, 0.3367, 0.0682], ["S", 0.1848, 0.0054, 0.0032], ["S", 0.1832, 0.0024, 0.1299], ["Mo", 0.6842, 0.6704, 0.0673], ["S", 0.3523, 0.3372, 0.0054], ["S", 0.3499, 0.3375, 0.1312], ["Mo", 0.8509, 0.0035, 0.0668], ["S", 0.5176, 0.6695, 0.0038], ["S", 0.5173, 0.6709, 0.1304], ["Mo", 0.684, 0.1702, 0.0674], ["S", 0.352, 0.8386, 0.0026], ["S", 0.3486, 0.8356, 0.1292], ["Mo", 0.851, 0.5037, 0.0671], ["S", 0.5182, 0.1716, 0.0041], ["S", 0.5168, 0.1688, 0.1309], ["Mo", 0.0171, 0.8374, 0.0658], ["S", 0.6831, 0.5022, 0.0048], ["S", 0.6854, 0.5045, 0.131], ["Mo", 0.018, 0.3368, 0.0669], ["S", 0.6843, 0.004, 0.0038], ["S", 0.6836, 0.0026, 0.1302], ["O", 0.9714, 0.6111, 0.7697], ["O", 0.7508, 0.3634, 0.2795], ["O", 0.6006, 0.7858, 0.7737], ["O", 0.7868, 0.4582, 0.3857], ["O", 0.0357, 0.8833, 0.4262], ["Nb", 0.3438, 0.841, 0.542], ["Nb", 0.334, 0.2925, 0.499], ["O", 0.5953, 0.5484, 0.8089], ["O", 0.8455, 0.4626, 0.8744], ["O", 0.669, 0.5938, 0.583], ["O", 0.4509, 0.2101, 0.4522], ["O", 0.8651, 0.9408, 0.8461], ["O", 0.8563, 0.9929, 0.7365], ["Nb", 0.431, 0.7392, 0.8134], ["O", 0.5951, 0.2392, 0.6952], ["O", 0.4734, 0.3948, 0.6618], ["O", 0.4702, 0.9285, 0.8058], ["Nb", 0.7874, 0.284, 0.36], ["Nb", 0.1166, 0.5687, 0.3907], ["Nb", 0.9357, 0.4152, 0.6237], ["O", 0.8485, 0.7659, 0.7834], ["O", 0.2521, 0.5303, 0.427], ["O", 0.9921, 0.1432, 0.3943], ["O", 0.9272, 0.8832, 0.3296], ["O", 0.2482, 0.2757, 0.8901], ["O", 0.7522, 0.9626, 0.6285], ["O", 0.7172, 0.1512, 0.8837], ["O", 0.5956, 0.9929, 0.7069], ["O", 0.5334, 0.4466, 0.3589], ["O", 0.2574, 0.8429, 0.6095], ["O", 0.0795, 0.3959, 0.5869], ["Nb", 0.1587, 0.2269, 0.3499], ["O", 0.0948, 0.5951, 0.2384], ["Nb", 0.889, 0.6827, 0.7198], ["O", 0.3039, 0.0905, 0.6565], ["O", 0.1325, 0.9417, 0.818], ["Nb", 0.1448, 0.3223, 0.8456], ["O", 0.4025, 0.8119, 0.2583], ["Nb", 0.8614, 0.0922, 0.4601], ["O", 0.7807, 0.7653, 0.68], ["O", 0.9079, 0.7245, 0.5209], ["Nb", 0.1165, 0.4594, 0.5136], ["O", 0.7621, 0.1956, 0.4242], ["O", 0.0149, 0.1416, 0.2947], ["O", 0.0018, 0.29, 0.4796], ["O", 0.2736, 0.6589, 0.5265], ["O", 0.2787, 0.9372, 0.3932], ["O", 0.0641, 0.9345, 0.5899], ["O", 0.0484, 0.4906, 0.6893], ["Nb", 0.499, 0.8143, 0.3229], ["O", 0.5778, 0.2195, 0.3696], ["O", 0.1014, 0.1844, 0.7924], ["Nb", 0.6491, 0.4492, 0.8539], ["O", 0.2853, 0.4143, 0.3299], ["O", 0.0497, 0.4232, 0.8031], ["O", 0.2079, 0.8866, 0.5095], ["O", 0.1644, 0.8834, 0.277], ["O", 0.2353, 0.7286, 0.8245], ["Nb", 0.7986, 0.5413, 0.5458], ["O", 0.9647, 0.5118, 0.5515], ["O", 0.3166, 0.6161, 0.7542], ["O", 0.5485, 0.7463, 0.873], ["Nb", 0.987, 0.98, 0.7832], ["Nb", 0.7111, 0.7482, 0.8415], ["Nb", 0.4693, 0.2316, 0.6311], ["O", 0.7863, 0.1472, 0.315], ["O", 0.0529, 0.564, 0.4585], ["O", 0.717, 0.5281, 0.7074], ["Nb", 0.268, 0.9041, 0.7899], ["Nb", 0.2053, 0.7369, 0.2783], ["Nb", 0.8425, 0.294, 0.8368], ["O", 0.2171, 0.8018, 0.7259], ["O", 0.4642, 0.956, 0.4791], ["O", 0.5311, 0.6953, 0.6681], ["Nb", 0.1373, 0.894, 0.6457], ["O", 0.7512, 0.6435, 0.8895], ["Nb", 0.8441, 0.0073, 0.3329], ["Nb", 0.0517, 0.911, 0.5008], ["O", 0.5047, 0.3482, 0.8954], ["O", 0.5134, 0.8808, 0.5777], ["Nb", 0.4514, 0.0471, 0.4181], ["O", 0.2655, 0.4071, 0.521], ["O", 0.0693, 0.6973, 0.3495], ["O", 0.5515, 0.1341, 0.5956], ["O", 0.7655, 0.4287, 0.6121], ["O", 0.1241, 0.3595, 0.2239], ["O", 0.2137, 0.0955, 0.3401], ["O", 0.2628, 0.2923, 0.4195], ["O", 0.4963, 0.4711, 0.4568], ["Nb", 0.4004, 0.4986, 0.3947], ["O", 0.8226, 0.2276, 0.6318], ["O", 0.5214, 0.9611, 0.3633], ["Nb", 0.6867, 0.8793, 0.6964], ["O", 0.2855, 0.6846, 0.342], ["Nb", 0.6054, 0.3866, 0.4138], ["O", 0.7905, 0.1919, 0.7739], ["O", 0.7022, 0.4355, 0.4886], ["Nb", 0.6755, 0.059, 0.5896], ["O", 0.9813, 0.2647, 0.8827], ["O", 0.1835, 0.1166, 0.5047], ["Nb", 0.6137, 0.5858, 0.6542], ["Nb", 0.5909, 0.1344, 0.7513], ["Nb", 0.0934, 0.8911, 0.35], ["O", 0.6807, 0.8753, 0.2936], ["O", 0.512, 0.6851, 0.3715], ["O", 0.3073, 0.5277, 0.8532], ["O", 0.4336, 0.2865, 0.5617], ["O", 0.666, 0.3041, 0.8107], ["O", 0.7561, 0.9554, 0.4037], ["O", 0.7497, 0.0982, 0.522], ["Nb", 0.13, 0.5853, 0.7538], ["O", 0.9126, 0.9845, 0.4987], ["O", 0.9877, 0.6935, 0.6542], ["O", 0.9971, 0.3993, 0.3575], ["O", 0.4011, 0.0898, 0.7686], ["O", 0.045, 0.9103, 0.7159], ["H", 0.101, 0.4317, 0.2326], ["H", 0.7372, 0.3105, 0.2465], ["H", 0.692, 0.4055, 0.2781], ["H", 0.0608, 0.2772, 0.2447], ["H", 0.3482, 0.2964, 0.8963], ["H", 0.3676, 0.5333, 0.8828], ["H", 0.9191, 0.5399, 0.8944], ["H", 0.7442, 0.1051, 0.9106]]}, "definitions": "The barrier for holes is the channel's valence edge less the insulator's, and that for electrons is the insulator's conduction edge less the channel's. By our own rule, the glass's valence edge passes over one filled level for every 20 anions, which in oxides usually puts it 0.2 to 0.7 eV under the highest, and with nitrogen can put it further. Its conduction edge passes over up to as many empty levels that are spread over fewer than ten atoms.", "run_times": ["r²SCAN and HSE06 on the channel in our DFT code, 2 runs (3 to 12 atoms): 8 to 30 s each on 16 vCPUs (AMD EPYC, Intel Xeon).", "melt, quench and vibrations of the glass with PET-MAD, 6 runs (98 atoms): 1,696 to 1,790 s each on 4 vCPUs (Intel Xeon).", "r²SCAN relaxation of the glass in our DFT code, 6 runs (98 atoms): 217 to 749 s each on 16 vCPUs (AMD EPYC, Intel Xeon).", "levels of the glass in our DFT code, once with HSE06 and twice with dielectric-dependent PBE0, 6 runs (98 atoms): 242 to 459 s each on 16 vCPUs (AMD EPYC).", "melt and quench of the film with PET-MAD, 16 runs (124 atoms): 790 to 2,065 s each on 4 vCPUs (AMD EPYC, Intel Xeon).", "relaxation of the sheet on the film with PET-MAD and D3, 16 runs (160 atoms): 297 to 2,039 s each on 4 vCPUs (AMD EPYC, Intel Xeon).", "r²SCAN+rVV10 relaxation of the stack in our DFT code, 16 runs (160 atoms): 59 to 132 s each on 16 vCPUs (AMD EPYC, Intel Xeon)."]}